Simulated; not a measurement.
{"formula": "Rb2TlNpF8", "space_group": "I-4m2", "property": "refractive index and optical absorption", "method": {"name": "r²SCAN by independent particles, moved to HSE06's gap, without excitons, local fields, phonons or spin–orbit coupling", "program": "dft", "known_error": "We have no test on magnets, and in our tests on 54 other crystals with direct gaps over 1.2 eV, it missed the refractive index measured below the gap by 3% on average."}, "notes": ["Spin–orbit coupling, which is left out, splits a partly filled f shell, and may change the gap and this spectrum markedly.", "The onsets share the error of HSE06's gap. We have no test on such magnets, and in our tests on four magnetic dioxides of actinides HSE06 missed the measured gap by 0.3 eV on average.", "Coordinates of k are in the reciprocal axes of the conventional cell.", "The remaining notes are on the crystal's structure and ground state.", "A partly filled 5f shell has several states in r²SCAN, and a calculation can end in one that is up to 0.1 eV per atom above the lowest, with another gap and another ranking of the magnetic orders.", "The ground state's moments on neptunium are the spins alone, without the orbital moments that spin–orbit coupling brings. The real moments on neptunium, and their order, may be quite different, or they may vanish.", "r²SCAN puts the filled 5f levels of neptunium too high and the empty ones too low, so the real gap may be much wider than r²SCAN's, as it was by 1.5 to 2 eV in our tests of three dioxides.", "r²SCAN can choose the wrong magnetic order, or give one to a crystal that really has none."], "caution": "Some of these results are doubtful; see the notes after them.", "values": {"refractive_index_at_long_wavelengths": 1.65, "electronic_permittivity": 2.71, "refractive_index_at_589_nm": 1.72, "refractive_index_at_589_nm_by_polarisation": {"across c": 1.7, "along c": 1.75}, "birefringence_at_long_wavelengths": 0.028, "birefringence_at_589_nm": 0.051, "abbe_number": null, "onset_of_direct_absorption_at_1_per_μm_eV": 2.36, "onset_above_band_gap_eV": 0.03, "onset_of_direct_absorption_at_10_per_μm_eV": 3.1, "direct_absorption_at_589_nm_per_μm": 0, "efficiency_of_an_ideal_solar_cell_0.5_μm_thick_by_direct_absorption_percent": 9.5}, "structure": {"cell": {"a": 6.162, "c": 12.017}, "sites": [["Rb", "2a", 0, 0, 0], ["Rb", "2c", 0, 0.5, 0.25], ["Tl", "2b", 0, 0, 0.5], ["Np", "2d", 0, 0.5, 0.75], ["F", "16j", 0.2056, 0.2936, 0.6451]], "relaxed_in": "r²SCAN", "starting_structure": "a calculated one from the Alexandria database"}, "ground_state": {"method": "r²SCAN", "program": "dft", "energy_above_hull_meV_per_atom": 33, "magnetic_order": "ferromagnetic", "kind_of_order_is_decided_in_this_method": false}, "notes_on_the_results": {"notes": ["Every transition is moved up by 1.54 eV, which makes the least direct gap 2.36 eV, as in HSE06. The band gap in HSE06 is 2.33 eV, and without phonons nothing is absorbed between the two.", "The transition across r²SCAN's least direct gap, at the zone-boundary point k = (0.5, 0.5, 0.5), is weak: its Kane energy 2|p|²/m is 0.01 eV, as a mean over polarisations (0.02 across c and 0.00 along c). No transition at that point up to 3.0 eV higher has a mean Kane energy of 1 eV.", "The polarisations' onsets lie close together: their spread, from where one reaches 1 per μm to where all do, is 0.01 eV.", "Up to 9 eV, the mean ε₂, smoothed by 0.1 eV, has 10 peaks, of which the lowest in energy and the most prominent are 0.95 at 3.2 eV, 1.4 at 4.5 eV, 1.4 at 7.2 eV and 2.4 at 7.9 eV.", "The mean index doesn't rise from 656 nm to 486, where it is 1.69 and 1.67, so it has no Abbe number.", "Sunlight (AM1.5G) offers 8.5 mA/cm² above the band gap of 2.33 eV, of which a film 500 nm thick on a mirror, with no reflection at its front, absorbs 5.1. With only the radiative loss of a perfect absorber with that gap, a film's efficiency would be 9.5%. That is as uncertain as the absorption near the edge.", "The shift exceeds the gap that it corrects, so the strength of the absorption near the edge is uncertain. Where that absorption is strong, the index is uncertain too, even at long wavelengths. In a magnet one shift for all transitions is crude, and those within an ion's own shell, which colour many such crystals, are missing. With Tl and Np, spin–orbit coupling could lower the edge by anything from almost nothing to about 1.2 eV, and no value from this spectrum is corrected for that. If p, d or f levels of Tl and Np form a band edge, spin–orbit coupling mixes them, which can brighten a weak or forbidden transition, though not one that parity forbids. r²SCAN misplaces the f levels of Np, so the transitions from or to them are unreliable.", "The remaining notes are on the crystal's structure and ground state.", "The magnetic order is undecided, since the lowest states are too close to rank with confidence.", "The gap depends on the order: in r²SCAN and on the same k-points, another state, with opposed spins and no net moment, has a gap that is 0.08 eV wider."]}, "run_times": {"this_property": ["HSE06 single point with band energies, 2 runs (12 atoms, 32 k-points, bands at 2 k-points, spin-polarised): 92 to 94 s each on 16 vCPUs (Intel Xeon).", "PBEsol+U single point, 2 runs (12 atoms, 16 k-points, spin-polarised): 5 to 8 s each on 4 vCPUs (AMD EPYC).", "PBEsol+U search for the lowest filling of the orbitals (12 atoms, 16 k-points, spin-polarised, light settings): 17 s on 4 vCPUs (AMD EPYC).", "r²SCAN single point with independent-particle optics, 2 runs (12 atoms, 200 k-points, spin-polarised): 46 s (1 k-point for the optics, 30 empty bands) and 5.4 min (57 empty bands, k·p interpolation between the k-points) on 4 vCPUs (AMD EPYC).", "Together these used 76 vCPU-minutes."]}}